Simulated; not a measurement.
{"formula": "CsAgRu2O8", "space_group": "R-3", "property": "band gap", "method": {"name": "HSE06, without phonons or spin–orbit coupling", "program": "The DFT code, with its own PAW data", "known_error": "In our one test on a magnet of a 4d or 5d metal HSE06's gap was about 2 eV wider than the measured one, and in 44 magnetic insulators of 3d metals it missed by 0.7 eV on average."}, "notes": ["An atomic sphere holds only a third to three quarters of a 4d or 5d ion's spin.", "The remaining notes are on the crystal's structure and ground state.", "Without a U, r²SCAN can turn an insulating oxide or halide with moments into a metal.", "r²SCAN can give a metal moments that are too large, or that the real one lacks, and can choose the wrong order."], "caution": "Some of these results are doubtful; see the notes after them.", "structure": {"cell": {"a": 5.435, "c": 24.863}, "sites": [["Cs", "3a", 0, 0, 0], ["Ag", "3b", 0, 0, 0.5], ["Ru", "6c", 0, 0, 0.2409], ["O", "6c", 0, 0, 0.3104], ["O", "18f", -0.0009, 0.3028, 0.2187]], "relaxed_in": "r²SCAN", "starting_structure": "a calculated one from the Alexandria database"}, "values": {"band_gap_eV": 0.98, "gap_type": null, "least_direct_gap_eV": null, "sizes_of_the_largest_moments_within_atomic_spheres_μB": {"Ru": 0.46, "O": 0.11}}, "ground_state": {"method": "r²SCAN", "program": "dft", "energy_above_hull_meV_per_atom": 32, "band_gap_eV": 0.0, "magnetic_order": "ferromagnetic", "kind_of_order_is_decided_in_this_method": false}, "notes_on_the_results": {"notes": ["By itself the majority spin has a gap of 0.98 eV, and the minority spin one of 2.08.", "The band edges were sought over the whole zone, but the least direct gap wasn't.", "HSE06's state is the lowest that the DFT code found in a search among other orbitals, spin states and valences, in the ground state's cell and magnetic order.", "It lies 27 meV per atom below the state that HSE06 reaches without a search, which has no gap.", "That search began from the moments of a lower state that a first one had met.", "Its electrons have less symmetry than the structure, which wasn't relaxed in that state.", "A distortion would probably widen the gap.", "The search can miss a lower state, and doesn't try orders of the charges or orbitals that need a larger cell.", "The gap is from a k-mesh of 81 points, and changes by under 1% on one of 288.", "HSE06 can hold up moments and open a false gap in a compound of a 4d or 5d metal that is really a metal, as many ruthenates and molybdates are.", "The structure was relaxed as a metal's, since r²SCAN leaves it no gap.", "The remaining notes are on the crystal's structure and ground state.", "The magnetic order is undecided, since the lowest states are too close to rank with confidence.", "The Ru ions lie on a symmetry axis and, by a rough count from the net moment, may have their d level partly filled. Uniform strains that split it led to no clearly lower state, but no run started from a Jahn–Teller distortion that alternates from ion to ion. So r²SCAN could have missed a gap that needs such a distortion, or an order of the orbitals or charges.", "The ground state leaves out spin–orbit coupling, which is strong on Ru, and can change or remove the moments, and with them the order and any gap."]}, "run_times": {"this_property": ["HSE06 single point (12 atoms, 81 k-points, spin-polarised): 75 s on 16 vCPUs (Intel Xeon).", "HSE06 first search for a lower state of the electrons (12 atoms, 81 k-points, spin-polarised): 36 min on 16 vCPUs (Intel Xeon).", "HSE06 single point from a lower state's moments (12 atoms, 81 k-points, spin-polarised): 3.0 min on 16 vCPUs (Intel Xeon).", "HSE06 search for a lower state of the electrons (12 atoms, 81 k-points, spin-polarised): 11 min on 16 vCPUs (Intel Xeon).", "HSE06 single point with a search for the band edges (12 atoms, 81 k-points, spin-polarised): 93 s on 16 vCPUs (Intel Xeon).", "HSE06 single point with a search for the band edges, on a denser k-mesh (12 atoms, 288 k-points, spin-polarised): 4.6 min on 16 vCPUs (Intel Xeon).", "Together these used 15 vCPU-hours."]}}